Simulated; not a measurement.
{"reaction": "[Ru(H₂O)₆]³⁺ + C₅HF₆O₂⁻ ⇌ [Ru(C₅HF₆O₂)(H₂O)₄]²⁺ + 2 H₂O", "what": "Binding of C₅HF₆O₂⁻, to give Ru(III) with 1 × hexafluoroacetylacetonate, at a net charge of +2", "ligand": {"name": "hexafluoroacetylacetonate", "as_a_neutral_molecule": "C₅H₂F₆O₂", "SMILES_without_its_movable_protons,_and_with_its_donors_numbered": "FC(F)(F)C(=[O:1])[CH-:3]C(C(F)(F)F)=[O:2]"}, "about": "An equilibrium in water at 25 °C and infinite dilution, of the sort that decides what wet etches, cleans and polishes dissolve and keep in solution. A complex here has one central atom, and is given in its lowest form found, with whatever number of bound waters that has. Ions and ligands are crossed to fill series, so many of these species would really precipitate, polymerise or react further, or form too slowly to be seen, and none of that is considered.", "series": ["Binding of C₅HF₆O₂⁻, to give M(III) with 1 × hexafluoroacetylacetonate, at a net charge of +2", "Binding of L, with a charge of −1, to give Ru(III) with 1 × L, at a net charge of +2", "Binding of C₅HF₆O₂⁻, to give Ru(III) with n × hexafluoroacetylacetonate, at a net charge of +3 − n"], "method": {"solvent": "There are two models of the water, both inside a continuum. The fuller one gives each solute 12 explicit outer waters, beyond any that are bound to its centre. The other has no outer waters. The continuum has no hydrogen bonds, and hydrates small or highly charged ions too weakly, so without outer waters a reaction that neutralises charge is often too favourable by many powers of ten.", "structures": "The learned potential OrbMol-v2, with a cheap continuum and corrections from DFT, searched the number of bound waters, the donors, the protons' places, the shape and the conformation. The lowest forms were then relaxed in B3LYP-D4 by PySCF, in C-PCM water with SMD's radii, with def2-SVP on H to F, def2-TZVP on heavier atoms (less the main groups' f functions), and diffuse functions on N, chalcogens and halogens. They were ranked by their free energy in ωB97M-V, the main method, less 8 kJ/mol for each bound water, which is our estimate of its gain from outer waters. The lowest was given outer waters, as were any close second and any likely form with one or two more bound waters, which may last only among outer ones. The lowest of those was then taken, by that method and the potential's vibrations, or by DFT's own where those were in doubt. It's used in every method. The model with no outer waters uses the form from which that cluster was begun, which needn't be its own lowest. Except under its clusters, a species is described below as it is with no outer waters.", "outer_waters": "The learned potential searched about 250 arrangements of the outer waters on that form, and B3LYP-D4 relaxed the whole of the likeliest cluster in which the solute keeps its protons and ligands. Its vibrations are from one-sided differences of DFT's forces, less the potential's estimate of their anharmonic error. A solute X has the chemical potential of X(H₂O)₁₂, less that of (H₂O)₁₂ at a twelfth of the liquid's concentration. One minimum so stands for the liquid's many arrangements. Bound waters may come off as it relaxes, which leaves more than 12 outer ones, and those further ones are subtracted at water's own chemical potential. The solute's conformation isn't searched again among the waters, so it may keep an inner hydrogen bond that they would really open. A free ligand, or an ion with only water's ligands, usually has the mean of two or three independent searches. Any CCSD(T) value with outer waters is ωB97M-V's, plus what CCSD(T) changes in the reaction without them, in which each proton is for this counted as H₃O⁺ less H₂O. There is none if a species has another form among the waters.", "free_energies": "All methods share the terms for nuclear motion: a rigid rotor with B3LYP-D4's unscaled harmonic vibrations, from differences of its forces, with Grimme's free-rotor entropy for modes under about 100 cm⁻¹. Small imaginary wavenumbers, which waters' nearly free turns often give, count as real. The terms include the spin's multiplicity and the symmetry number, which for a complex and its clusters is that of its donors on the nearest ideal polyhedron, halved if it's chiral and its ligand isn't. A linear complex has the whole molecule's, if that is larger. Other forms, conformers and orbital degeneracy aren't counted. Solutes are at 1 mol/L, and water is the pure liquid.", "energies": "Final energies are single points by PySCF, in the def2-TZVPD basis with density fitting, in SMD's continuum of water at 25 °C, with SMD18's radii for Br and I and at least 2 Å for each metal. Elements past Kr have def2's scalar-relativistic core potentials, and there is no other relativity, no spin–orbit coupling and no counterpoise correction. The second continuum is C-PCM, with 1.2 times the van der Waals radii (1.32 Å for H, and at least 2.4 Å for metals) and no surface tensions. The values in a vacuum are on the same structures. There most ions with two or more negative charges don't bind their last electrons, which only the basis holds in. Open shells are unrestricted. Several fillings of the centre's open shell were tried where its levels lie close.", "water": "With outer waters, a water molecule's chemical potential is the step from (H₂O)₁₂ to (H₂O)₁₃, by the means of about 16 searches of each. Without them, it's that of one molecule in the continuum, at 55.34 mol/L.", "properties": "Charges, spins and Wiberg's bond orders are of ωB97M-V's orbitals in SMD, in intrinsic atomic orbitals that are built on the free atoms' Hartree–Fock orbitals. The frontier levels are that calculation's too, where the lowest empty one is often a diffuse state, and the dipole is about the centre of mass.", "tests": "Of 464 species that were searched again with twice the starts, 13 came out over 14 kJ/mol lower with outer waters, which is 2.5 powers of ten in a constant, and 13 as much higher. The largest fall was 25 kJ/mol. Of 925 searches of outer waters on ions that had several, 1 ended over 25 kJ/mol above their middle one, or the lower of two. Such a stray is left out, but wouldn't be noticed in a complex with a ligand, which nearly always has only one. In 189 reactions with no outer waters, ωB97M-V/def2-QZVPPD was 2.9 kJ/mol from the main method on average (4.2% of their free energies' mean size). In 189 reactions with no outer waters, ωB97M-V by Psi4 was 0.9 kJ/mol from the main method on average (1.3% of their free energies' mean size).", "runs": "The runs below include those on rival forms, whose warnings needn't apply to the forms that are used."}, "results": [{"model": "with 12 outer waters", "equation": "[Ru(H₂O)₆]³⁺ + C₅HF₆O₂⁻ ⇌ [Ru(C₅HF₆O₂)(H₂O)₄]²⁺ + 2 H₂O", "known_error": "Against 553 binding constants that were measured, or follow from measured constants, ωB97M-V's values with 12 outer waters were 2.5 powers of ten off on average (50% of their mean size), with a mean error of +1.8. The other methods' average misses were: PBE0-D3(BJ) 3.3, r²SCAN-D4 2.9, CCSD(T) 2.5 (on 131). Between like-charged cases that differ only in the ion or the ligand, the 2741 changes were off by 67% of their measured mean size, and 92% of the 1754 of a power of ten or more had the right sign. Within one oxidation state, the 2708 changes were off by 67% of their measured mean size, and 92% of the 1736 of a power of ten or more had the right sign. The check of ωB97M-V, whose marks were 2 powers of ten, 50% and 85%, was missed. For the 172 with a ligand that we class, like this one, as binding by two donors, the mean error was +2.3, with a standard deviation of 1.8. For the 51 with this case's charges, the mean error was +0.3, with a standard deviation of 2.1. Too few have this ion or this ligand to give an error for those.", "scatter": "Independent searches of one solute's outer waters scatter by about 6 kJ/mol, which here is a standard deviation of about 1.3 in the value.", "log₁₀ K of binding": {"ωB97M-V": 6.5, "PBE0-D3(BJ)": 9.7, "r²SCAN-D4": 11.1}, "agreement": "The 3 methods agree in sign, and span 4.6, or 71% of ωB97M-V's value. They share the structures and the model of the water, whose errors aren't in that spread."}, {"model": "with no outer waters", "equation": "[Ru(H₂O)₆]³⁺ + C₅HF₆O₂⁻ ⇌ [Ru(C₅HF₆O₂)(H₂O)₄]²⁺ + 2 H₂O", "known_error": "Against 553 binding constants that were measured, or follow from measured constants, ωB97M-V's values with no outer waters were 9.3 powers of ten off on average (185% of their mean size), with a mean error of +9.3. The other methods' average misses were: PBE0-D3(BJ) 10.0, r²SCAN-D4 10.1, LC-ωPBE-D3(BJ) 10.4, CCSD(T) 9.1 (on 188). Between like-charged cases that differ only in the ion or the ligand, the 2741 changes were off by 121% of their measured mean size, and 93% of the 1754 of a power of ten or more had the right sign. Within one oxidation state, the 2708 changes were off by 120% of their measured mean size, and 93% of the 1736 of a power of ten or more had the right sign. The check of ωB97M-V, whose marks were 2 powers of ten, 50% and 85%, was missed. For the 172 with a ligand that we class, like this one, as binding by two donors, the mean error was +9.8, with a standard deviation of 4.6. For the 51 with this case's charges, the mean error was +10.5, with a standard deviation of 5.4. Too few have this ion or this ligand to give an error for those.", "log₁₀ K of binding": {"ωB97M-V": 14.4, "PBE0-D3(BJ)": 16.4, "r²SCAN-D4": 18.1, "LC-ωPBE-D3(BJ)": 14.8}, "agreement": "The 4 methods agree in sign, and span 3.7, or 26% of ωB97M-V's value. They share the structures and the model of the water, whose errors aren't in that spread.", "in_another_continuum": {"ωB97M-V in C-PCM": 21.7}}], "free_energy's_parts_kJ_per_mol": {"ωB97M-V energy in a vacuum": -1250.7, "ωB97M-V SMD solvation": 1184.4, "B3LYP-D4 nuclear motion, with spin and symmetry": -16.0, "total with no outer waters": -82.3, "ωB97M-V change to the model with outer waters": 45.0, "total with 12 outer waters": -37.3}, "species": [{"species": "[Ru(H₂O)₆]³⁺", "spin": "doublet", "spins_tried": ["doublet"], "ωB97M-V_⟨S²⟩": 0.752, "coordination_number": 6, "shape": "octahedral", "bonds_to_the_centre": [{"donor": "H₂O", "B3LYP-D4_lengths_Å": [2.025, 2.026, 2.033, 2.034, 2.084, 2.084], "ωB97M-V_bond_orders": [0.41, 0.41, 0.41, 0.41, 0.35, 0.35]}], "ωB97M-V_charges_e": {"Ru": 1.47, "H₂O, on average": 0.26}, "ωB97M-V_spin_on_the_centre": 0.92, "most_positive_proton": {"on": "O", "ωB97M-V_charge_e": 0.459, "B3LYP-D4_bond_length_Å": 0.975}, "ωB97M-V_levels_eV": {"highest filled": -10.667, "lowest empty": -1.834}, "ωB97M-V_dipole_D": 0.03, "ωB97M-V_SMD_solvation_energy_kJ_per_mol": -1990.6, "B3LYP-D4_zero_point_energy_kJ_per_mol": 409.2, "symmetry_number": 24, "searched": {"relaxations by the learned potential": 396, "constitutions ranked by DFT": 6, "forms that DFT began to relax": 10}, "its_clusters_with_outer_waters": [{"hydrogen_bonds_given_to_the_outer_waters": 12, "hydrogen_bonds_taken_from_them": 2, "ωB97M-V_charge_on_them_e": 0.99, "B3LYP-D4_bonds_to_the_centre_Å": {"H₂O": [2.018, 2.02, 2.039, 2.05, 2.105, 2.11]}, "ωB97M-V_chemical_potential_less_that_with_no_outer_waters_kJ_per_mol": -108.7}, {"hydrogen_bonds_given_to_the_outer_waters": 12, "hydrogen_bonds_taken_from_them": 2, "ωB97M-V_charge_on_them_e": 0.98, "B3LYP-D4_bonds_to_the_centre_Å": {"H₂O": [2.026, 2.027, 2.041, 2.057, 2.096, 2.103]}, "ωB97M-V_chemical_potential_less_that_with_no_outer_waters_kJ_per_mol": -104.3}, {"hydrogen_bonds_given_to_the_outer_waters": 12, "hydrogen_bonds_taken_from_them": 2, "ωB97M-V_charge_on_them_e": 1.02, "B3LYP-D4_bonds_to_the_centre_Å": {"H₂O": [2.021, 2.027, 2.031, 2.058, 2.094, 2.121]}, "ωB97M-V_chemical_potential_less_that_with_no_outer_waters_kJ_per_mol": -104.6}]}, {"species": "C₅HF₆O₂⁻", "spin": "singlet", "ωB97M-V_most_negative_donor's_charge_e": -0.64, "ωB97M-V_levels_eV": {"highest filled": -8.718, "lowest empty": 0.54}, "ωB97M-V_dipole_D": 7.58, "ωB97M-V_SMD_solvation_energy_kJ_per_mol": -195.6, "B3LYP-D4_zero_point_energy_kJ_per_mol": 166.1, "symmetry_number": 1, "searched": {"relaxations by the learned potential": 176, "constitutions ranked by DFT": 1, "forms that DFT began to relax": 5}, "its_clusters_with_outer_waters": [{"hydrogen_bonds_given_to_the_outer_waters": 0, "hydrogen_bonds_taken_from_them": 4, "ωB97M-V_charge_on_them_e": -0.23, "ωB97M-V_chemical_potential_less_that_with_no_outer_waters_kJ_per_mol": 13.3}, {"hydrogen_bonds_given_to_the_outer_waters": 0, "hydrogen_bonds_taken_from_them": 4, "ωB97M-V_charge_on_them_e": -0.21, "ωB97M-V_chemical_potential_less_that_with_no_outer_waters_kJ_per_mol": 20.0}, {"hydrogen_bonds_given_to_the_outer_waters": 0, "hydrogen_bonds_taken_from_them": 4, "ωB97M-V_charge_on_them_e": -0.23, "ωB97M-V_chemical_potential_less_that_with_no_outer_waters_kJ_per_mol": 8.4}]}, {"species": "[Ru(C₅HF₆O₂)(H₂O)₄]²⁺", "spin": "doublet", "spins_tried": ["doublet"], "ωB97M-V_⟨S²⟩": 0.754, "coordination_number": 6, "shape": "octahedral", "opposite_each_other": ["H₂O and H₂O", "H₂O and carbonyl O of C₅HF₆O₂", "H₂O and carbonyl O of C₅HF₆O₂"], "bonds_to_the_centre": [{"donor": "carbonyl O of C₅HF₆O₂", "B3LYP-D4_lengths_Å": [1.984, 1.986], "ωB97M-V_bond_orders": [0.46, 0.46]}, {"donor": "H₂O", "B3LYP-D4_lengths_Å": [2.03, 2.034, 2.079, 2.08], "ωB97M-V_bond_orders": [0.41, 0.4, 0.33, 0.33]}], "ωB97M-V_charges_e": {"Ru": 1.42, "C₅HF₆O₂": -0.39, "H₂O, on average": 0.24}, "ωB97M-V_spin_on_the_centre": 0.91, "most_positive_proton": {"on": "O", "ωB97M-V_charge_e": 0.458, "B3LYP-D4_bond_length_Å": 0.975}, "ωB97M-V_levels_eV": {"highest filled": -10.074, "lowest empty": -1.745}, "ωB97M-V_dipole_D": 24.66, "ωB97M-V_SMD_solvation_energy_kJ_per_mol": -940.1, "B3LYP-D4_zero_point_energy_kJ_per_mol": 446.8, "symmetry_number": 2, "searched": {"relaxations by the learned potential": 440, "constitutions ranked by DFT": 18, "forms that DFT began to relax": 14}, "B3LYP-D4_harmonic_wavenumbers_cm⁻¹": "34i 38 43 50 98 105 120 136 148 155 162 168 176 181 182 187 241 246 248 253 266 270 315 348 366 408 422 429 436 444 506 513 531 535 538 545 550 570 614 620 710 732 751 768 785 799 807 837 843 852 971 1104 1110 1112 1156 1178 1184 1256 1367 1431 1587 1593 1595 1596 1607 1626 3262 3686 3692 3702 3705 3768 3771 3778 3779", "B3LYP-D4_atoms_Å": "Ru 0.000 0.000 0.000; F 0.577 -1.670 -4.287; C 0.243 -2.596 -3.372; F -0.597 -3.462 -3.947; F 1.362 -3.261 -3.040; C -0.359 -1.918 -2.127; O 0.440 -1.078 -1.608; C -1.646 -2.262 -1.706; C -2.266 -1.684 -0.595; C -3.691 -2.114 -0.203; F -3.693 -2.632 1.037; F -4.203 -3.028 -1.033; F -4.510 -1.050 -0.201; O -1.805 -0.799 0.191; H -2.194 -3.010 -2.273; O 0.748 -1.477 1.181; O -0.412 1.124 1.701; O -0.775 1.440 -1.202; O 1.901 0.830 -0.140; H 1.712 -1.625 1.155; H 0.471 -1.480 2.115; H -1.357 1.237 1.907; H -0.009 2.009 1.738; H -1.390 2.081 -0.800; H -0.158 1.931 -1.774; H 2.313 0.788 -1.022; H 1.993 1.749 0.168", "its_clusters_with_outer_waters": [{"hydrogen_bonds_given_to_the_outer_waters": 8, "hydrogen_bonds_taken_from_them": 2, "ωB97M-V_charge_on_them_e": 0.72, "B3LYP-D4_bonds_to_the_centre_Å": {"carbonyl O of C₅HF₆O₂": [1.999, 2.002], "H₂O": [2.024, 2.029, 2.065, 2.098]}, "ωB97M-V_chemical_potential_less_that_with_no_outer_waters_kJ_per_mol": -65.1}], "the_first_cluster's_B3LYP-D4_atoms_Å": "Ru 0.000 0.000 0.000; F 1.061 -1.914 -4.118; C 0.567 -2.764 -3.202; F -0.219 -3.642 -3.836; F 1.605 -3.443 -2.680; C -0.165 -1.986 -2.094; O 0.592 -1.142 -1.531; C -1.510 -2.265 -1.827; C -2.251 -1.613 -0.837; C -3.738 -1.963 -0.655; F -3.993 -2.279 0.626; F -4.132 -2.990 -1.418; F -4.503 -0.900 -0.969; O -1.870 -0.713 -0.027; H -2.007 -3.024 -2.425; O 0.504 -1.495 1.268; O -0.591 1.195 1.620; O -0.595 1.439 -1.300; O 1.926 0.741 0.091; H 1.500 -1.686 1.310; H 0.113 -1.372 2.180; H -0.735 0.611 2.422; H 0.124 1.854 1.831; H -1.226 2.095 -0.889; H 0.082 1.976 -1.807; H 2.372 0.900 -0.799; H 1.946 1.597 0.605; O 2.981 1.237 -2.248; H 3.889 1.575 -2.210; H 2.414 2.020 -2.443; O 0.354 4.618 -0.260; H -0.566 4.298 -0.116; H 0.317 5.584 -0.197; O -3.261 -1.826 3.764; H -3.558 -1.889 4.686; H -3.947 -1.300 3.322; O -1.991 3.164 0.147; H -2.939 3.359 0.084; H -1.870 2.603 0.938; O 1.054 3.153 -2.453; H 0.731 3.537 -3.283; H 0.886 3.828 -1.748; O 0.745 -0.226 5.616; H 0.418 0.487 6.186; H 1.417 0.199 5.029; O -0.789 -0.710 3.428; H -0.334 -0.574 4.298; H -1.679 -1.102 3.604; O 4.215 -1.382 3.551; H 5.142 -1.100 3.522; H 3.694 -0.556 3.698; O 3.072 -1.745 1.092; H 3.550 -1.667 1.956; H 3.100 -0.849 0.709; O 2.483 0.733 3.730; H 2.774 1.672 3.785; H 1.992 0.674 2.894; O 1.472 2.892 1.553; H 1.184 3.649 0.993; H 2.052 3.231 2.269; O 3.133 3.432 3.696; H 4.050 3.709 3.535; H 2.822 3.989 4.427"}], "run_times": ["a search by a learned potential (OrbMol-v2, with a cheap continuum), with single points by B3LYP-D4 in C-PCM water in PySCF, 4 runs (3 to 19 atoms): 18 to 195 s each on 8 vCPUs (AMD EPYC).", "relaxation of the likeliest forms by B3LYP-D4 in C-PCM water, in PySCF, 3 runs (14 to 19 atoms): 308 to 863 s each on 8 vCPUs (AMD EPYC).", "a search by a learned potential (OrbMol-v2, with a cheap continuum), with single points and forces by B3LYP-D4 in C-PCM water in PySCF (19 atoms): 160 s on 8 vCPUs (Intel Xeon).", "relaxation of the likeliest forms by B3LYP-D4 in C-PCM water, in PySCF (3 atoms): 17 s on 4 vCPUs (AMD EPYC).", "vibrations by B3LYP-D4 in C-PCM water, in PySCF (3 atoms): 5 s on 4 vCPUs (AMD EPYC).", "def2-TZVPD single points in PySCF, in four functionals in SMD water, and in ωB97M-V also in C-PCM and a vacuum, 7 runs (3 to 19 atoms): 11 to 653 s each on 4 vCPUs (AMD EPYC, Intel Xeon).", "vibrations by B3LYP-D4 in C-PCM water, in PySCF, 2 runs (14 to 19 atoms): 216 to 388 s each on 16 vCPUs (AMD EPYC, Intel Xeon).", "a search of outer waters by a learned potential (OrbMol-v2, with a cheap continuum), 8 runs (50 to 63 atoms): 500 to 2,192 s each on 32 vCPUs (AMD EPYC, Intel Xeon).", "relaxation with outer waters by B3LYP-D4 in C-PCM water, in PySCF, 7 runs (50 to 55 atoms): 1,300 to 1,689 s each on 16 vCPUs (AMD EPYC, Intel Xeon).", "vibrations with outer waters by B3LYP-D4 in C-PCM water, in PySCF, 21 runs (50 to 63 atoms): 1,477 to 6,469 s each on 32 vCPUs (AMD EPYC, Intel Xeon).", "def2-TZVPD single points in PySCF, in three functionals in SMD water, 3 runs (55 atoms): 1,145 to 2,246 s each on 16 vCPUs (AMD EPYC).", "def2-TZVPD single points in PySCF, in three functionals in SMD water, 3 runs (50 atoms): 934 to 1,006 s each on 32 vCPUs (AMD EPYC, Intel Xeon).", "a search by a learned potential (OrbMol-v2, with a cheap continuum), with single points and forces by B3LYP-D4 in C-PCM water in PySCF, 2 runs (30 atoms): 892 to 920 s each on 16 vCPUs (AMD EPYC).", "relaxation of the likeliest forms by B3LYP-D4 in C-PCM water, in PySCF, 2 runs (30 atoms): 2,227 to 4,516 s each on 16 vCPUs (AMD EPYC).", "def2-TZVPD single points in PySCF, in four functionals in SMD water, and in ωB97M-V also in C-PCM and a vacuum, 4 runs (27 atoms): 1,683 to 1,807 s each on 8 vCPUs (AMD EPYC).", "vibrations by B3LYP-D4 in C-PCM water, in PySCF (27 atoms): 1,294 s on 32 vCPUs (AMD EPYC).", "relaxation with outer waters by B3LYP-D4 in C-PCM water, in PySCF (63 atoms): 2,229 s on 32 vCPUs (AMD EPYC).", "def2-TZVPD single points in PySCF, in three functionals in SMD water (63 atoms): 1,549 s on 60 vCPUs (AMD EPYC)."]}